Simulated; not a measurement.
{"formula": "Pt2AuIn", "space_group": "Pmmm", "property": "Mössbauer parameters", "of": {"nucleus": "197Au"}, "method": {"name": "r²SCAN", "program": "dft", "known_error": "Those of linear gold(I) were 11 to 38% too small, and those of square-planar gold(III) up to 1.9 mm/s off, most of all where the measured one is near zero."}, "notes": ["Spin–orbit coupling is left out, which can move the gradients at and beside Pt, Au and In. In our tests it moved some heavy elements' by next to nothing, and Bi's in Bi₂Se₃ by over half."], "structure": {"cell": {"a": 3.001, "b": 3.823, "c": 5.877}, "sites": [["Pt", "2q", 0, 0, 0.2529], ["Au", "1f", 0.5, 0.5, 0], ["In", "1h", 0.5, 0.5, 0.5]], "relaxed_in": "r²SCAN", "starting_structure": "a calculated one from the Alexandria database"}, "values": {"sites": {"Au": {"isomer_shift_mm_per_s": null, "quadrupole_splitting_mm_per_s": 0.94, "Vzz_1e21_V_per_m2": 8.31, "asymmetry": 0.62, "Vzz_axis": "along c (towards a neighbouring In)"}}}, "ground_state": {"method": "r²SCAN", "program": "dft", "energy_above_hull_meV_per_atom": 78, "magnetic_order": "none"}, "notes_on_the_results": {"notes": ["The parameters are for atoms at rest. Velocities are for the γ ray of 77.3 keV. The splitting has the sign of eQVzz, for the ground level's tabulated quadrupole moment Q of +547 mb (Stone, IAEA, INDC(NDS)-0833, 2021).", "At Au the isomer shift comes out as −0.10 mm/s.", "By Löwdin's projections in the DFT code, Au's d orbitals hold 9.70 electrons, and dxy + dx²−y² − (dxz + dyz)/2 − dz² is +0.02, with z along the axis of Vzz. These counts move charge from anions to cations, so they compare only between sites with like neighbours, and to about 0.03 electron. A positive imbalance makes Vzz more positive, but uneven p orbitals, which aren't counted, often outweigh it.", "The isomer shift is against a source in Pt, from the density at the nucleus by a straight line that is fitted to the measured shifts of 12 sites. It misses those by nearly a fifth of their range, so the shift isn't given as a value.", "The remaining notes are on the crystal's structure and ground state.", "Another structure of this formula, one built by analogy with a form of Pt₂CuIn, in space group P4/mmm, lies 67 meV per atom below the crystal."]}, "run_times": {"this_property": ["r²SCAN single point with electric field gradients (4 atoms, 14,742 k-points): 3.1 min on 4 vCPUs (Intel Xeon).", "r²SCAN single point with electric field gradients on a coarser k-mesh as a check (4 atoms, 5,700 k-points): 75 s on 4 vCPUs (Intel Xeon).", "r²SCAN single point (4 atoms, 3,120 k-points): 44 s on 4 vCPUs (Intel Xeon).", "Together these used 20 vCPU-minutes."]}}